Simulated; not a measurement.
{"formula": "CeNiSb2", "space_group": "P2_1/m", "property": "plasma frequency and Fermi velocity", "method": {"name": "r²SCAN", "program": "The DFT code and BoltzTraP2 26.3.1", "known_error": "In our tests on 28 metals, its plasma frequencies missed the measured ones by 13% in the median and were mostly too high, most of all in the magnets Fe and FeSn, at 1.7 and 2.6 times the measured."}, "notes": ["BoltzTraP2 interpolated the bands from 6061 irreducible k-points. The sums over the Fermi surface are at 300 K, without spin–orbit coupling. The plasma frequency is Drude's, unscreened. All electrons are taken to have one mean free path λ, which isn't calculated. Correlations that make electrons heavier are left out.", "These are the figures of the magnetic order that is given, and can change much with that order.", "Where Ce's 4f states lie at the Fermi level, their correlation can make the real velocity and plasma frequency far lower.", "The remaining notes are on the crystal's structure and ground state.", "r²SCAN leaves the 4f electron of trivalent Ce at the Fermi level, which can make an insulator a metal. A partly filled 4f shell has several states in r²SCAN, and a calculation can end in one that is up to 0.1 eV per atom above the lowest.", "r²SCAN can give a metal moments that are too large, or that the real one lacks, and can choose the wrong order."], "values": {"plasma_frequency_eV": 2.93, "rms_fermi_velocity_1e5_m_per_s": 3.33, "resistivity_times_mean_free_path_1e-16_ohm_m2": 21.6, "lowest_plasma_frequency_eV": 1.62, "highest_plasma_frequency_eV": 3.59, "resistivity_times_mean_free_path_along_best_axis_1e-16_ohm_m2": 14.2, "resistivity_times_mean_free_path_along_worst_axis_1e-16_ohm_m2": 53.1}, "structure": {"cell": {"a": 4.421, "b": 4.376, "c": 9.804, "beta": 91.01}, "sites": [["Ce", "2e", 0.2399, 0.25, 0.2392], ["Ni", "2e", 0.7934, 0.25, 0.0012], ["Sb", "2e", 0.2788, 0.25, 0.8708], ["Sb", "2e", 0.7507, 0.25, 0.4995]], "relaxed_in": "r²SCAN", "starting_structure": "a calculated one from the Materials Project"}, "ground_state": {"method": "r²SCAN", "program": "dft", "energy_above_hull_meV_per_atom": 25, "magnetic_order": "ferrimagnetic"}, "notes_on_the_results": {"notes": ["The plasma frequency is 3.59 eV along b, 3.19 along a and 1.62 along c, with a root mean square of 2.93. On their own k-mesh, these sums have 0.70 states per eV and atom at the Fermi level.", "The resistivity times λ is 14.2 × 10⁻¹⁶ Ω m² along b, 20.3 normal to the bc plane and 53.1 along c, with a harmonic mean of 21.6.", "The remaining notes are on the crystal's structure and ground state.", "The crystal's relaxation began in space group P4/nmm with 8 atoms in the primitive cell, and didn't keep that symmetry."]}, "run_times": {"this_property": ["r²SCAN single point with band energies, 18 runs (8 atoms, 486 k-points, spin-polarised): from 4.9 min (bands at 113 k-points) to 9.4 min (bands at 742 k-points) on 16 vCPUs (AMD EPYC), summing to 1.9 h.", "BoltzTraP2, band interpolation and Boltzmann transport, 4 runs (8 atoms, 12 bands): from 5 s (113 irreducible k-points) to 38 s (2,226 irreducible k-points) on 4 vCPUs (AMD EPYC), summing to 60 s.", "BoltzTraP2, band interpolation and Boltzmann transport (8 atoms, 12 bands, 6,061 irreducible k-points): 91 s on 32 vCPUs (Intel Xeon).", "Together these used 31 vCPU-hours."]}}